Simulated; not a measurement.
{"material": "amorphous TeO₂", "defect": "Sr in place of Te", "method": "These results are calculated by density functional theory, in the hybrid HSE06 unless a key names another functional. The film is modelled by 6 periodic cells, with no surface, which were chosen from 8 for a low energy and a wide gap. First the learned potential PET-MAD-S 1.6 quenched them from the melt at about 50 K/ps, with springs to keep hot anions from pairing. r²SCAN then aged each by keeping whichever of over 100 local disturbances lowered it, and r²SCAN+rVV10 relaxed it to zero stress. Plain r²SCAN then relaxed its atoms once more. Each site is a random Te atom of a cell. The film only relaxes about the defect, and isn't melted or annealed with it, so an impurity that was there during growth may be bonded otherwise. Our plane-wave PAW DFT code relaxed each charge at fixed volume and spin, first in r²SCAN (500 eV) from distorted starts and from the neighbouring charges' structures, and then in HSE06 (450 eV) from the best of those, at Γ. Spin–orbit coupling and zero-point motion are left out. Charged cells have Kumagai and Oba's correction, and vertical levels that of Gake et al., both in our own code, with the film's dielectric constants from perturbation theory in r²SCAN, at Γ in one to three of its cells.", "known_error": "In our tests, mostly on vacancies, H and main-group guests in oxides and nitrides, a site's thermodynamic level in HSE06 moved by 0.05 eV in VASP at the same structures (root mean square), by 0.2 in a cell four times as large, and by 0.2 with 60% more starts, which moved a mean of six sites by 0.1. Most hardly moved, and a few by 1 eV or more. Those starts moved HSE06's vertical levels by 0.4 eV, and formation energies in both HSE06 and r²SCAN by 0.2, apart from two sites in Si₃N₄. Where we compared them, HSE06's gaps of such cells lay from about 1.5 eV under measured ones (SiO₂ and AlN) to about 1 over (Nb₂O₅), so whether a level near an edge is in a real film's gap isn't settled.", "check_against_measurements": "In HSE06, eleven vertical levels in amorphous oxides were 0.9 eV from measured absorption, photoemission and detrapping energies (root mean square), which misses our bar of 0.6, though an absorption also has the attraction that these leave out. The error in a change was 1.2 eV, against 2.1 for predicting none. HSE06's thermodynamic levels in two silicate glasses failed against redox potentials in melts: under 80% of pairs were in order, and changes were worse than predicting none. A melt compensates each charge and these cells don't, and the errors follow the defect's charge, by about 1 eV for each unit.", "definitions": "A level is the Fermi level at which two relaxed charges are equal in energy, whatever barrier lies between them. A vertical level keeps the atoms of its first charge, and has no attraction between electron and hole. Each method's edges are its own highest filled and lowest empty levels of the same cell with nothing added. They can be tail states, and they and the film's own traps can lie on the miscoordinated atoms that a fast quench leaves. U is the level at which a charge gains an electron less that at which it loses one. It is given only at sites where every carrier is on or beside the defect, and the spin on the Sr changes in both steps with no bond between anions made or broken, so its mean needn't be the difference of the mean levels. A carrier counts as spread if under about half of it lies in a sphere of 15 atoms' volume. So small a cell can't hold a shallow, hydrogen-like state. A state with no unpaired electron is spin-restricted. Each method has its own state of each charge, which is the lowest that it found, except that one with a spread carrier has to be 0.7 eV lower to count, and one with a carrier trapped elsewhere 0.5 eV. Charges that weren't tried can be lower, as the film itself can trap further carriers. A bond is any contact within 0.45 Å of the covalent radii's sum that no third atom bridges at over 80°. Formation energies have the Fermi level at the method's own valence edge, and exchange atoms with fcc Sr and trigonal Te. They leave out what the glass itself gained, where undoing the defect shows a gain. If the Sr held all the change, its formal valence would be the charge plus 4. An atom's spin or share is that in its Voronoi cell.", "charges_tried": ["0", "−1", "−2"], "site": "3 of 6", "place_angstrom": [9.98, 2.54, 9.64], "bonds_of_the_Te_that_was_there_in_r2scan": "O at 1.84, O at 1.95, O at 1.98 Å", "the_host_cells_atoms_by_number_of_bonds_in_r2scan": {"O": {"1": 4, "2": 59, "3": 5}, "Te": {"3": 6, "4": 21, "5": 7}}, "structure_before_relaxing_made_from_the_r2scan_host": {"lattice_angstrom": [[11.689, 0.413, 0.108], [0.408, 12.159, -0.186], [0.103, -0.189, 11.283]], "positions_angstrom": {"O1": [3.26, 4.94, 6.33], "O2": [4.18, 8.96, 10.59], "O3": [10.74, 4.18, 10.02], "O4": [5.55, 7.62, 1.23], "O5": [5.64, 3.93, 7.05], "O6": [0.35, 11.66, 9.03], "O7": [6.47, 4.13, 11.32], "O8": [8.82, 3.0, 3.57], "O9": [9.01, 12.42, 3.95], "O10": [1.46, 7.11, 0.15], "O11": [7.77, 5.45, 6.95], "O12": [10.88, 8.06, 4.29], "O13": [7.81, 9.71, 9.44], "O14": [1.95, 4.43, 10.61], "O15": [10.85, 7.01, 6.99], "O16": [8.89, 3.19, 0.95], "O17": [8.99, 0.51, 8.38], "O18": [0.44, 1.87, 5.2], "O19": [8.43, 5.95, 0.67], "O20": [6.99, 1.53, 10.5], "O21": [9.34, 10.75, 6.12], "O22": [8.94, 6.04, 4.64], "O23": [3.32, 7.07, 8.17], "O24": [5.22, 1.36, 7.02], "O25": [9.99, 0.0, 0.33], "O26": [1.69, 9.09, 3.88], "O27": [10.62, 7.76, 0.66], "O28": [4.15, 11.23, 5.41], "O29": [8.18, 9.56, 4.22], "O30": [6.61, 2.47, 1.99], "O31": [1.73, 1.72, 9.94], "O32": [3.09, 8.32, 1.69], "O33": [6.19, 5.41, 9.15], "O34": [1.6, 1.04, 2.68], "O35": [4.72, 3.92, 3.41], "O36": [8.31, 3.49, 9.14], "O37": [-0.43, -0.4, 6.59], "O38": [5.25, 12.32, 0.53], "O39": [4.53, 6.67, 3.9], "O40": [9.64, 10.31, 2.04], "O41": [8.12, 8.68, 0.53], "O42": [9.12, 7.38, 9.28], "O43": [6.41, 10.2, 6.38], "O44": [9.87, 3.98, 5.93], "O45": [3.16, 2.78, 8.02], "O46": [11.67, 6.57, 9.51], "O47": [6.04, 2.11, 4.54], "O48": [1.32, 6.47, 2.78], "O49": [2.12, 3.72, 2.27], "O50": [3.59, 11.19, 2.5], "O51": [4.33, 10.13, 8.07], "O52": [3.75, 5.55, 1.47], "O53": [4.48, 1.19, 9.74], "O54": [6.17, 12.07, 3.06], "O55": [6.7, 7.77, 7.94], "O56": [3.46, 1.34, 4.48], "O57": [1.02, 9.96, -0.29], "O58": [2.28, 9.59, 6.5], "O59": [5.37, 9.34, 3.53], "O60": [10.89, 2.61, 7.91], "O61": [13.44, 7.4, 5.84], "O62": [10.43, 5.86, 2.52], "O63": [10.73, 1.4, 2.59], "O64": [6.58, 7.69, 5.28], "O65": [7.82, 2.35, 6.4], "O66": [0.48, 2.58, 0.81], "O67": [7.73, 11.53, 0.38], "O68": [3.0, 11.38, 9.91], "Te69": [7.51, 4.32, 1.57], "Te70": [2.09, 5.96, 7.38], "Te71": [4.98, 1.97, 2.93], "Te72": [4.38, 9.57, 6.23], "Te73": [6.7, 0.92, 5.91], "Te74": [9.26, 10.42, 0.15], "Te75": [0.16, 5.71, -0.1], "Te76": [0.6, 11.78, -0.38], "Te77": [10.84, 6.19, 4.36], "Te78": [8.11, 4.29, 5.34], "Te79": [9.74, 10.68, 4.1], "Te80": [10.57, 11.31, 7.82], "Te81": [9.13, 7.36, 1.74], "Te82": [5.95, 5.99, 7.35], "Te83": [7.79, 8.96, 6.11], "Te84": [2.77, 12.04, 4.05], "Te85": [2.89, 9.55, 9.37], "Te86": [10.13, 6.02, 8.36], "Te87": [2.26, 3.03, 0.23], "Te88": [6.46, 3.32, 9.58], "Te89": [4.12, 3.04, 6.4], "Te90": [8.81, 1.54, 2.38], "Te91": [10.5, 1.92, 6.14], "Te92": [3.95, 7.2, 0.35], "Te93": [7.35, 7.98, 9.83], "Te94": [6.05, 7.59, 3.32], "Te95": [1.2, 8.15, 1.98], "Te96": [6.43, 12.06, 10.26], "Te97": [5.39, 10.77, 1.97], "Te98": [0.35, 2.43, 2.8], "Te99": [0.9, 8.7, 5.53], "Te100": [2.93, 0.85, 8.75], "Te101": [3.2, 5.15, 3.25], "Sr102": [9.98, 2.54, 9.64]}}, "gap_in_hse06_ev": 3.94, "gap_in_r2scan_ev": 3.1, "levels": [{"charges": "0/−1", "above_valence_edge_in_hse06_ev": 2.57, "below_conduction_edge_in_hse06_ev": 1.38, "above_valence_edge_in_r2scan_ev": 1.98, "notes_on_hse06": ["Here a carrier lies mainly on the film's atoms beyond the defect's first neighbours at charge 0 and −1, in a trap that the film has anyway or that the defect made."]}, {"charges": "−1/−2", "above_valence_edge_in_hse06_ev": 1.12, "below_conduction_edge_in_hse06_ev": 2.82, "above_valence_edge_in_r2scan_ev": 0.66, "notes_on_hse06": ["Here a carrier lies mainly on the film's atoms beyond the defect's first neighbours at charge −1, in a trap that the film has anyway or that the defect made."]}, {"charges": "0/−2", "above_valence_edge_in_hse06_ev": 1.84, "below_conduction_edge_in_hse06_ev": 2.1, "above_valence_edge_in_r2scan_ev": 1.32, "notes_on_hse06": ["Here a carrier lies mainly on the film's atoms beyond the defect's first neighbours at charge 0, in a trap that the film has anyway or that the defect made."]}], "states_in_hse06": [{"charge": "0", "unpaired_electrons": 0, "carriers": "some trapped elsewhere in the film", "lowest_of_the_charges_tried_at_fermi_levels": "below 1.84 eV", "formation_energy_in_r2scan_ev": -5.7, "bonds_of_the_added_Sr": "O at 2.49, O at 2.55, O at 2.59, O at 2.63, O at 2.71, O at 2.75, O at 2.87, O at 2.93 Å", "trapped_pairs": [{"what": "two holes, on a Te that five or six short bonds show to be hexavalent", "mainly_on": [{"atom": "Te86", "from_the_added_atom_angstrom": 3.7, "bonds": "O at 1.82, O at 1.88, O at 1.92, O at 1.94, O at 1.98, O at 2.09 Å"}]}], "unpaired_electrons_tried_in_either_method": [0, 2], "starts": {"HSE06": 2, "r²SCAN": 29}, "largest_force_ev_per_angstrom": 0.04, "relaxed_positions_of_atoms_that_moved_over_0.15_angstrom": {"O1": [3.11, 4.92, 6.42], "O2": [4.24, 9.0, 10.72], "O3": [10.58, 4.89, 8.94], "O4": [5.41, 7.59, 1.31], "O5": [5.55, 4.08, 7.11], "O6": [0.52, 11.78, 9.0], "O7": [6.74, 4.24, 11.32], "O8": [9.2, 3.25, 3.86], "O10": [1.35, 6.89, 0.73], "O11": [7.52, 5.78, 7.03], "O12": [10.96, 8.09, 4.81], "O13": [8.01, 9.41, 9.48], "O14": [1.77, 4.48, 10.6], "O15": [10.07, 6.68, 6.85], "O16": [9.12, 3.13, 0.8], "O17": [9.39, 0.84, 8.25], "O18": [0.57, 1.53, 4.76], "O19": [8.65, 5.94, 0.98], "O20": [7.06, 1.67, 10.19], "O21": [9.4, 10.78, 6.29], "O22": [8.86, 5.98, 4.47], "O23": [3.46, 6.73, 8.38], "O24": [5.22, 1.49, 6.79], "O25": [10.11, 0.52, 0.04], "O26": [1.68, 8.94, 4.31], "O27": [10.5, 7.98, 0.58], "O28": [3.95, 11.28, 5.52], "O30": [6.74, 2.3, 1.72], "O32": [2.95, 8.36, 1.9], "O33": [5.92, 5.62, 9.21], "O34": [1.65, 1.1, 2.44], "O35": [4.84, 3.8, 2.93], "O36": [8.19, 3.9, 8.95], "O37": [-0.32, -0.53, 6.49], "O38": [5.45, 12.31, 0.33], "O39": [4.62, 6.55, 3.88], "O40": [9.73, 10.91, 1.69], "O41": [8.04, 8.91, 0.71], "O42": [8.69, 6.79, 9.28], "O44": [9.45, 4.15, 6.5], "O46": [12.44, 7.29, 9.53], "O47": [6.11, 2.1, 4.28], "O48": [1.71, 6.39, 3.43], "O49": [1.93, 3.82, 2.25], "O50": [3.7, 11.24, 2.32], "O54": [6.29, 11.97, 2.9], "O55": [6.33, 7.92, 8.11], "O56": [3.54, 1.34, 4.3], "O57": [0.87, 9.95, -0.35], "O58": [2.33, 9.45, 6.84], "O60": [11.85, 2.49, 7.6], "O61": [13.03, 7.29, 6.51], "O62": [10.83, 6.41, 2.76], "O63": [10.81, 1.02, 2.56], "O65": [7.83, 2.21, 6.15], "O66": [0.37, 2.58, 0.7], "O67": [7.99, 11.67, -0.06], "Te69": [7.74, 4.03, 1.58], "Te70": [2.02, 5.72, 7.81], "Te71": [5.11, 1.9, 2.64], "Te73": [6.61, 0.88, 5.65], "Te74": [9.14, 10.13, -0.17], "Te75": [0.06, 6.1, -0.43], "Te76": [0.91, 11.77, -0.43], "Te77": [10.68, 6.22, 4.86], "Te78": [8.09, 3.98, 5.11], "Te79": [9.74, 10.74, 4.41], "Te80": [10.74, 11.46, 7.93], "Te81": [9.34, 7.35, 1.96], "Te82": [5.6, 6.13, 7.42], "Te84": [2.77, 12.14, 3.8], "Te86": [9.17, 5.45, 7.96], "Te87": [2.15, 3.19, 0.33], "Te88": [6.44, 3.54, 9.58], "Te89": [4.11, 3.17, 6.29], "Te90": [9.11, 0.67, 1.67], "Te91": [10.91, 1.83, 6.23], "Te92": [3.73, 7.25, 0.53], "Te93": [7.15, 7.77, 9.85], "Te95": [1.17, 7.89, 2.5], "Te96": [6.49, 12.2, 10.02], "Te98": [0.15, 2.22, 2.72], "Te99": [0.83, 8.65, 5.94], "Te100": [2.88, 0.98, 8.65], "Te101": [3.26, 5.0, 3.27], "Sr102": [10.43, 2.57, 9.81]}}, {"charge": "−1", "unpaired_electrons": 1, "carriers": "some trapped elsewhere in the film", "formation_energy_in_r2scan_ev": -3.72, "correction_included_in_hse06_ev": 0.11, "bonds_of_the_added_Sr": "O at 2.55, O at 2.56, O at 2.58, O at 2.60, O at 2.60, O at 2.70, O at 2.88, O at 2.93 Å", "atoms_with_most_spin": [{"atom": "Te86", "spin": 0.24, "from_the_added_atom_angstrom": 3.6, "bonds": "O at 1.86, O at 1.89, O at 2.02, O at 2.13, O at 2.17, O at 2.43 Å"}, {"atom": "O3", "spin": 0.18, "from_the_added_atom_angstrom": 2.5, "bonds": "Te at 1.86, Sr at 2.55 Å"}, {"atom": "O11", "spin": 0.15, "from_the_added_atom_angstrom": 5.2, "bonds": "Te at 1.90, Te at 2.13 Å"}], "other_minima": [{"uncorrected_energy_over_this_in_hse06_ev": 0.13, "unpaired_electrons": 1}], "unpaired_electrons_tried_in_either_method": [1], "starts": {"HSE06": 4, "r²SCAN": 16}, "largest_force_ev_per_angstrom": 0.017, "relaxed_positions_of_atoms_that_moved_over_0.15_angstrom": {"O1": [3.2, 4.98, 6.53], "O3": [10.79, 4.93, 9.05], "O7": [6.68, 4.2, 11.37], "O8": [9.13, 3.23, 3.72], "O10": [1.37, 6.93, 0.69], "O11": [7.58, 5.81, 6.87], "O12": [11.02, 8.09, 4.72], "O13": [8.0, 9.47, 9.54], "O14": [1.77, 4.49, 10.62], "O15": [10.29, 6.67, 6.79], "O16": [9.08, 3.11, 0.82], "O17": [9.32, 0.76, 8.29], "O18": [0.49, 1.59, 4.8], "O19": [8.64, 5.94, 0.98], "O20": [6.96, 1.58, 10.3], "O21": [9.39, 10.78, 6.28], "O22": [8.97, 5.98, 4.42], "O23": [3.37, 6.94, 8.43], "O24": [5.23, 1.51, 6.85], "O25": [10.07, 0.52, 0.1], "O26": [1.69, 9.02, 4.25], "O27": [10.48, 8.01, 0.57], "O28": [3.98, 11.28, 5.52], "O30": [6.71, 2.3, 1.8], "O32": [2.97, 8.38, 1.86], "O33": [6.07, 5.62, 9.16], "O34": [1.62, 1.12, 2.51], "O35": [4.81, 3.82, 3.0], "O36": [8.22, 3.67, 9.08], "O37": [-0.33, -0.53, 6.52], "O38": [5.33, 12.29, 0.4], "O40": [9.69, 10.93, 1.78], "O41": [8.03, 8.91, 0.77], "O42": [8.85, 6.94, 9.25], "O44": [9.65, 4.11, 6.29], "O46": [12.37, 7.33, 9.53], "O47": [6.07, 2.11, 4.35], "O48": [1.71, 6.46, 3.39], "O49": [1.92, 3.85, 2.27], "O54": [6.23, 11.97, 2.95], "O55": [6.46, 7.94, 8.06], "O57": [0.82, 9.94, -0.26], "O58": [2.31, 9.5, 6.8], "O60": [11.74, 2.48, 7.64], "O61": [13.11, 7.33, 6.43], "O62": [10.88, 6.41, 2.68], "O63": [10.79, 1.03, 2.61], "O65": [7.85, 2.26, 6.16], "O66": [0.34, 2.59, 0.73], "O67": [7.89, 11.64, 0.06], "O68": [2.87, 11.28, 9.93], "Te69": [7.71, 4.03, 1.62], "Te70": [2.03, 5.84, 7.82], "Te71": [5.08, 1.92, 2.71], "Te73": [6.63, 0.91, 5.72], "Te74": [9.1, 10.16, -0.11], "Te75": [0.03, 6.1, -0.44], "Te76": [0.88, 11.75, -0.4], "Te77": [10.8, 6.22, 4.77], "Te78": [8.17, 4.02, 5.07], "Te79": [9.72, 10.76, 4.39], "Te80": [10.71, 11.41, 7.93], "Te81": [9.34, 7.35, 1.95], "Te82": [5.76, 6.09, 7.35], "Te84": [2.74, 12.16, 3.87], "Te86": [9.39, 5.49, 7.95], "Te87": [2.12, 3.2, 0.35], "Te88": [6.48, 3.46, 9.63], "Te89": [4.11, 3.19, 6.35], "Te90": [9.08, 0.7, 1.74], "Te91": [10.81, 1.82, 6.25], "Te92": [3.75, 7.24, 0.5], "Te93": [7.23, 7.75, 9.8], "Te95": [1.18, 7.94, 2.42], "Te96": [6.4, 12.13, 10.1], "Te98": [0.12, 2.24, 2.77], "Te99": [0.84, 8.68, 5.87], "Te100": [2.84, 0.98, 8.68], "Sr102": [10.38, 2.55, 9.85]}}, {"charge": "−2", "unpaired_electrons": 0, "lowest_of_the_charges_tried_at_fermi_levels": "above 1.84 eV", "formation_energy_in_r2scan_ev": -3.06, "correction_included_in_hse06_ev": 0.27, "bonds_of_the_added_Sr": "O at 2.47, O at 2.50, O at 2.53, O at 2.53, O at 2.54, O at 2.54, O at 2.83, O at 2.97 Å", "other_minima": [{"uncorrected_energy_over_this_in_hse06_ev": 0.11, "unpaired_electrons": 0}], "unpaired_electrons_tried_in_either_method": [0], "starts": {"HSE06": 3, "r²SCAN": 12}, "largest_force_ev_per_angstrom": 0.038, "relaxed_positions_of_atoms_that_moved_over_0.15_angstrom": {"O1": [1.73, 4.73, 6.78], "O2": [4.71, 8.88, 10.39], "O3": [10.54, 4.29, 10.31], "O5": [4.26, 4.58, 7.89], "O6": [0.44, 11.48, 9.08], "O8": [8.63, 2.81, 3.56], "O9": [8.95, 12.31, 4.06], "O10": [1.44, 6.95, -0.07], "O11": [7.8, 5.27, 7.18], "O12": [11.07, 8.19, 4.34], "O13": [8.31, 9.38, 9.44], "O14": [1.83, 4.06, 10.64], "O15": [11.25, 6.88, 6.91], "O16": [8.84, 3.02, 0.99], "O17": [9.02, 0.17, 8.48], "O18": [0.24, 1.75, 5.05], "O19": [8.53, 5.89, 0.91], "O20": [6.99, 1.57, 10.3], "O21": [9.47, 10.58, 6.11], "O22": [9.17, 6.38, 5.15], "O23": [4.09, 7.37, 8.05], "O24": [4.99, 2.09, 7.01], "O26": [1.86, 9.44, 3.77], "O27": [10.72, 7.71, 0.9], "O28": [4.42, 11.41, 5.34], "O29": [8.33, 9.43, 4.21], "O30": [6.47, 2.45, 1.88], "O31": [1.72, 1.35, 10.17], "O32": [3.03, 8.44, 1.26], "O33": [6.09, 5.62, 9.26], "O34": [1.54, 1.11, 2.8], "O35": [4.6, 4.02, 3.17], "O36": [8.32, 3.81, 9.35], "O39": [4.45, 6.79, 3.8], "O40": [9.59, 10.47, 2.09], "O42": [9.05, 6.69, 9.49], "O43": [6.6, 10.18, 6.27], "O44": [9.94, 3.98, 5.75], "O45": [2.5, 2.45, 7.97], "O46": [11.72, 6.18, 9.39], "O47": [5.98, 2.37, 4.46], "O48": [1.46, 6.57, 2.61], "O49": [1.93, 3.86, 2.22], "O50": [3.7, 11.43, 2.52], "O51": [4.63, 10.18, 7.9], "O52": [3.69, 5.64, 1.36], "O53": [4.44, 1.09, 9.55], "O54": [6.26, 12.19, 2.99], "O56": [3.44, 1.55, 4.57], "O57": [0.68, 9.6, -0.29], "O58": [2.55, 9.78, 6.44], "O61": [13.55, 7.65, 5.79], "O62": [10.36, 5.86, 2.87], "O63": [10.62, 1.16, 2.81], "O65": [7.62, 2.67, 6.48], "O66": [0.31, 2.37, 0.91], "O67": [7.69, 11.4, 0.27], "O68": [3.17, 11.06, 9.86], "Te69": [7.54, 4.14, 1.69], "Te70": [1.3, 6.42, 7.43], "Te71": [4.87, 2.14, 2.91], "Te72": [4.61, 9.69, 6.01], "Te73": [6.37, 1.38, 6.01], "Te74": [9.2, 10.26, 0.19], "Te75": [0.16, 5.37, -0.2], "Te76": [0.64, 11.45, -0.35], "Te77": [11.01, 6.35, 4.66], "Te78": [8.19, 4.6, 5.51], "Te80": [10.68, 11.13, 7.75], "Te81": [9.25, 7.25, 1.97], "Te82": [5.52, 6.28, 7.52], "Te83": [7.91, 8.85, 6.06], "Te84": [2.88, 12.17, 4.1], "Te85": [3.43, 9.3, 9.11], "Te86": [9.86, 5.12, 8.75], "Te87": [2.09, 2.76, 0.47], "Te88": [6.48, 3.67, 9.59], "Te89": [3.39, 3.45, 6.7], "Te90": [8.7, 1.28, 2.54], "Te91": [10.36, 1.95, 6.28], "Te92": [4.06, 7.21, 0.24], "Te93": [7.49, 7.79, 9.86], "Te95": [1.11, 8.09, 1.49], "Te97": [5.46, 10.94, 1.91], "Te98": [0.07, 2.26, 3.04], "Te99": [1.14, 9.0, 5.37], "Te100": [2.77, 0.59, 8.82], "Te101": [3.0, 5.28, 3.08], "Sr102": [9.79, 1.88, 10.09]}}]}